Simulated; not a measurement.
{"property": "adsorption energy", "adsorbate": "InCl3", "adsorbate_name": "indium trichloride", "adsorbate_formula": "Cl3In", "surface": "bare amorphous InGaZnO₄", "series": ["Adsorption of compounds of In on bare amorphous InGaZnO₄, changing the ligands", "Adsorption of the compounds MCl3 on bare amorphous InGaZnO₄, changing the central atom M"], "definition": "The energy of the slab with one adsorbate, less those of the relaxed clean slab and the free adsorbate, so that a negative one means binding. It has no zero-point, thermal or spin–orbit term.", "method": "Plane-wave PAW DFT, with a dipole correction and Gaussian smearing of 0.01 eV, extrapolated to none. r²SCAN+rVV10 relaxed the slabs at a cutoff of 570 eV with the Γ point. rev-vdW-DF2, RPBE-D3, HSE06-D3 and ωB97M-V are self-consistent single points on those structures, at 510 eV (570 for ωB97M-V). D3 is the dftd3 library's, with zero damping for RPBE and Becke–Johnson damping for HSE06. The free adsorbate is in a box, at Γ. The DFT code's cutoffs are the middle of a smooth edge, and its single points have its search for lower electronic states. The slab's runs have no spin, and that with the adsorbate was tested for a magnetic state.", "slab": "The slab was cut from a glass that the learned potential PET-MAD-S 1.6 quenched from the melt, and that r²SCAN+rVV10 relaxed to zero stress. Its lower part is held, and carries three split water molecules. That potential placed the water, and annealed the slab, and r²SCAN+rVV10 then chose among several forms. Its cell has 51 O, 12 Zn, 12 In, 12 Ga and 6 H, and one adsorbate on one side, which is 0.86 per nm².", "search": "The learned potential PET-MAD with D3 and another learned potential proposed poses from 208 starts and 48 further moves. DFT took a few steps in 10 trials, and went on to relax 4. The search was for the whole molecule, and didn't look for its reactions, whose products may lie much lower. Starts were put in contact, so a barrier may lie between the gas and a structure here.", "known_errors": "Against 25 measured energies of small molecules on bare MgO, TiO₂ and ZnO, r²SCAN+rVV10 passed our check. It missed them by 0.12 eV on average (20% of their mean), always binding too strongly, and changes between like cases by 0.08 eV (23%). The other methods' errors in the energies were 9% in rev-vdW-DF2, 17% in RPBE-D3, 24% in HSE06-D3 and 19% in ωB97M-V. None of those adsorbates had Cl or In, so this case counts as unchecked. In 76 adsorptions of molecules on silicon and, less often, its oxide and nitride, mostly weak ones, the mean differences from our values corrected to CCSD(T) were 8% (0.05 eV) for r²SCAN+rVV10, 10% for rev-vdW-DF2, 12% for ωB97M-V, 15% for RPBE-D3 and 17% for HSE06-D3. In 70 random cases, two searches that were at least as thorough as this one differed by over 0.05 eV in five (by up to 1.2 eV, or about 50%), and in a sixth only one of them found a minimum with the molecule whole. So a lower structure is missed in a few per cent or more. In 25 cases, 1.3 to 2 times the area moved the energy by 0.02 eV on average (1%), and 0.19 at most. In 27 cases on nine crystalline faces, a slab half as thick again moved it by 0.01 eV on average (1%) and 0.08 at most, but on rutile TiO₂(110) the thickness moved it by up to 0.3 eV (12%). ", "notes": ["This is one patch of 1.2 nm² of one glass, whose sites differ from each other and from other patches'.", "The energies count from a single molecule, but its vapour can be largely dimers or larger clusters, from which it would bind less strongly."], "adsorption_energy_eV": {"r²SCAN+rVV10": -3.55, "rev-vdW-DF2": -2.91, "RPBE-D3": -2.63, "HSE06-D3": -3.5, "ωB97M-V": -3.53}, "agreement": "The 5 functionals agree on the sign. They span 0.92 eV, or 26% of r²SCAN+rVV10's value.", "log10_of_the_desorption_rate_per_s": {"about": "Only an estimate, which takes the binding energy for the barrier. Its prefactor of 1e16 per second is assumed, and could be off by two or three powers of ten. Each 0.1 eV of error in the energy is about another, and r²SCAN+rVV10 mostly binds too strongly, so the true rate is probably higher, and may lie outside the range. A reaction may come first.", "150 °C": {"r²SCAN+rVV10": -26, "range_over_the_functionals": [-26, -15]}, "300 °C": {"r²SCAN+rVV10": -15, "range_over_the_functionals": [-15, -7]}}, "in_r²SCAN+rVV10": {"geometry": {"about": "A bond here is a distance within 0.4 Å of the sum of two covalent radii, or 0.3 Å with H.", "binding": "Its In is bonded to 2 O of the surface; 1 of its Cl is bonded to 1 Zn of the surface; 1 of its Cl is bonded to 1 In of the surface.", "bonds_to_the_surface": {"adsorbate In (which had bonds to 3 Cl) to surface O (which had bonds to 1 Ga and 1 In)": {"ang": [2.11], "bond_index_ICOBI": [0.45]}, "adsorbate Cl (which had bonds to 1 In) to surface Zn (which had bonds to 3 O)": {"ang": [2.28], "bond_index_ICOBI": [0.24]}, "adsorbate In (which had bonds to 3 Cl) to surface O (which had bonds to 1 Ga, 1 In and 1 Zn)": {"ang": [2.21], "bond_index_ICOBI": [0.39]}, "adsorbate Cl (which had bonds to 1 In) to surface In (which had bonds to 4 O)": {"ang": [2.63], "bond_index_ICOBI": [0.4]}}, "height_of_its_lowest_In_over_the_outermost_O_ang": 0.48, "its_most_changed_bonds_free_and_adsorbed_ang": {"In–Cl": [[2.298, 2.564], [2.298, 2.501], [2.298, 2.339]]}, "angles_free_and_adsorbed_deg": {"at its bonded In": [[120.0, 120.0, 120.0], [84.7, 99.6, 142.7]]}, "largest_move_in_the_slab_but_for_H_ang": {"Zn": 0.26}, "shortest_distance_to_its_periodic_images_ang": 6.83}, "parts_of_the_energy_eV": {"straining_the_slab": 0.83, "straining_the_adsorbate": 1.51, "joining_the_two_in_those_shapes": -5.89}, "rVV10's_term_within_the_whole_eV": -0.48, "bader_charges_e": {"net_on_the_adsorbate's_atoms": 0.01, "at_its_closest_bonds_before_and_after": {"surface O (which had bonds to 1 Ga and 1 In)": [-1.18, -1.26], "surface Zn (which had bonds to 3 O)": [1.28, 1.27], "adsorbate In (which had bonds to 3 Cl)": [1.62, 1.8], "surface O (which had bonds to 1 Ga, 1 In and 1 Zn)": [-1.27, -1.31]}}, "dipole_of_the_free_adsorbate_debye": 0.0, "shift_of_the_vacuum_level_on_adsorption_eV": 0.32, "vibrations": {"about": "Harmonic and unscaled. The slab is fixed but for atoms bonded to the adsorbate (unless 6.5 or more times as heavy as their partner), so some modes are partly the slab's. The zero-point change is with all of it fixed. The adsorbed list has only modes with over 12% of their kinetic energy on the adsorbate, so it may lack the In–O stretching against the surface, in which mostly the slab's lighter atom moves. Modes against the surface are rough, and those under 100 cm⁻¹ aren't listed.", "free_per_cm": [392, 392, 344], "adsorbed_per_cm": [357, 333, 298, 270, 236, 218, 191, 165, 125, 119, 115, 109], "change_of_zero_point_energy_on_adsorption_eV": 0.03}, "other_relaxed_structures": [{"binding": "2 of its Cl are each bonded to 1 Zn of the surface; its In is bonded to 3 O of the surface; 1 of its Cl is bonded to 1 In of the surface. Within the slab 1 Zn–O bond opened.", "closest_bonds": ["adsorbate Cl (which had bonds to 1 In) to surface Zn (which had bonds to 3 O), 2.27 Å", "adsorbate In (which had bonds to 3 Cl) to surface O (which had bonds to 1 Ga and 1 In), 2.11 Å"], "energy_from_the_same_zero_eV": -3.19}], "structure": {"about": "In Å, from the slab's nearest atom, with z along the outward normal.", "cell_ang": [[10.829, 0.0, 0.0], [0.318, 10.751, 0.0], [0.0, 0.0, 32.0]], "adsorbate": ["In -1.10 -1.73 0.48", "Cl -1.73 -4.21 0.66", "Cl 1.20 -2.51 1.07", "Cl -3.03 -0.77 1.39"], "nearest_atoms_of_the_slab": ["O 0.00 0.00 0.00", "O -1.81 -1.86 -1.60", "Zn -2.22 -3.84 -1.54", "In 1.70 -0.82 -0.87", "O 0.94 -2.28 -2.13", "O -0.80 -4.96 -2.36", "Ga -2.94 -0.43 -2.09", "Zn 0.12 -6.41 -1.27", "Ga -0.42 1.29 -1.20", "O -2.31 1.18 -1.45", "O -4.07 -3.95 -2.00", "Zn 1.22 -4.13 -2.15", "O -4.16 -6.74 -0.20", "O 3.59 -0.28 -0.76", "O -1.05 -7.71 -0.71"]}}, "orbital_levels_from_the_vacuum_eV": {"about": "A thin slab's edges differ from a thick crystal's, and may be those of either face. An empty level within 1.2 eV of the vacuum is left out.", "r²SCAN+rVV10": {"clean_slab_over_the_whole_zone": {"highest_filled": -7.22, "lowest_empty": -5.28}, "free_adsorbate": {"highest_filled": -8.33, "lowest_empty": -3.54}, "with_the_adsorbate_on_the_mesh": {"highest_filled": -7.6, "lowest_empty": -5.59, "shares_of_those_on_the_adsorbate": [0.0, 0.02]}}, "HSE06": {"clean_slab_over_the_whole_zone": {"highest_filled": -8.01, "lowest_empty": -4.99}, "free_adsorbate": {"highest_filled": -9.03, "lowest_empty": -3.3}, "with_the_adsorbate_on_the_mesh": {"highest_filled": -8.45, "lowest_empty": -5.32, "shares_of_those_on_the_adsorbate": [0.0, 0.02]}}}, "runs_below": "They are those on the slab with its adsorbate, and any that ran out of memory. The references' had like inputs, and are left out with their warnings. The first steps were stopped after six on purpose, which the DFT code can call a failure.", "run_times": ["relaxations with a learned potential, and not DFT (97 atoms): 22 s on one shared H100.", "search for poses with the learned potential PET-MAD-S 1.6.0 and D3 (97 atoms): 909 s on 16 vCPUs (AMD EPYC).", "r²SCAN+rVV10 first steps from several poses in the DFT code, 3 runs (97 atoms): 123 to 263 s each on 8 vCPUs (AMD EPYC).", "r²SCAN+rVV10 relaxation, 2 runs (97 atoms): 91 to 165 s each on 8 vCPUs (AMD EPYC, Intel Xeon).", "r²SCAN+rVV10 forces at displaced structures, for vibrations, in the DFT code (97 atoms): 2,057 s on 8 vCPUs (Intel Xeon).", "r²SCAN+rVV10 single point, 2 runs (97 atoms): 101 to 279 s each on 8 vCPUs (AMD EPYC, Intel Xeon).", "rev-vdW-DF2 and RPBE single points (97 atoms): 32 s on 8 vCPUs (AMD EPYC).", "HSE06 single point (97 atoms): 270 s on 8 vCPUs (AMD EPYC).", "run in the DFT code that needed more memory: 616 s on 8 vCPUs (AMD EPYC).", "ωB97M-V single point (97 atoms): 834 s on 16 vCPUs (Intel Xeon)."]}